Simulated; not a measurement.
{"formula": "C18H14O", "space_group": "P-1", "property": "Bader charges", "method": {"name": "r²SCAN+rVV10, with Bader's analysis of the density", "program": "our DFT code", "known_error": "In our tests on over 100 crystals, our DFT code's and VASP's mean charges of an element differed by 0.01 e in the median, and by about 0.3 e at most, in perchlorates, where our DFT code's match a calculation with all the electrons."}, "notes": ["Sites are numbered by element in the order of the structure's list, and are given only where an element's atoms differ by 0.05 e or more.", "A Bader charge is not an oxidation state: in a salt it's usually smaller, and in an alloy it also counts how the atoms share the space.", "Our own script averages the atoms' charges, and gives any maximum of the density on a bond between two like atoms of a non-metal or metalloid to those atoms.", "The remaining notes are on the crystal's structure and ground state.", "In a crystal of molecules, the gap in r²SCAN+rVV10 was typically 35 to 45% narrower than by G₀W₀ in our tests."], "structure": {"cell": {"a": 7.109, "b": 7.416, "c": 12.391, "alpha": 76.54, "beta": 89.5, "gamma": 68.77}, "sites": [["C", "2i", 0.148, 0.5021, 0.1815], ["C", "2i", 0.1603, 0.343, 0.1357], ["C", "2i", 0.163, 0.4798, 0.2964], ["C", "2i", 0.1887, 0.1576, 0.2049], ["C", "2i", 0.1927, 0.2935, 0.3655], ["C", "2i", 0.2061, 0.1354, 0.3193], ["C", "2i", 0.2198, 0.2263, 0.4909], ["C", "2i", 0.2515, 0.9516, 0.408], ["C", "2i", 0.2586, 0.0059, 0.5144], ["C", "2i", 0.2868, 0.0771, 0.7584], ["C", "2i", 0.2947, 0.0702, 0.8712], ["C", "2i", 0.2928, 0.8711, 0.6144], ["C", "2i", 0.2988, 0.9055, 0.725], ["C", "2i", 0.3104, 0.8966, 0.9506], ["C", "2i", 0.3198, 0.7297, 0.8057], ["C", "2i", 0.322, 0.726, 0.9181], ["C", "2i", 0.3264, 0.6534, 0.6277], ["C", "2i", 0.334, 0.5636, 0.7532], ["H", "2i", 0.0845, 0.3067, 0.5286], ["H", "2i", 0.1249, 0.647, 0.1267], ["H", "2i", 0.1475, 0.3653, 0.046], ["H", "2i", 0.1569, 0.6047, 0.3294], ["H", "2i", 0.1975, 0.0312, 0.1726], ["H", "2i", 0.207, 0.6383, 0.58], ["H", "2i", 0.2073, 0.5147, 0.7736], ["H", "2i", 0.2743, 0.2134, 0.6983], ["H", "2i", 0.2888, 0.2011, 0.8979], ["H", "2i", 0.3161, 0.8945, 0.0383], ["H", "2i", 0.3341, 0.5911, 0.9798], ["H", "2i", 0.3454, 0.2565, 0.5234], ["H", "2i", 0.4661, 0.5774, 0.5925], ["H", "2i", 0.4733, 0.4334, 0.7833], ["O", "2i", 0.2836, 0.7846, 0.3933]], "relaxed_in": "r²SCAN+rVV10", "starting_structure": "a measured one from the Crystallography Open Database"}, "values": {"mean_charges_e": {"C": 0.03, "H": 0.05, "O": -1.21}, "charges_of_unlike_sites_e": {"C1": -0.06, "C2": -0.03, "C3": -0.04, "C4": -0.02, "C5": -0.05, "C6": -0.05, "C7": 0.0, "C8": 0.99, "C9": -0.04, "C10": -0.03, "C11": -0.03, "C12": -0.03, "C13": -0.02, "C14": -0.05, "C15": -0.03, "C16": -0.04, "C17": 0.01, "C18": 0.0, "H1": 0.04, "H2": 0.05, "H3": 0.04, "H4": 0.12, "H5": 0.06, "H6": 0.04, "H7": 0.03, "H8": 0.06, "H9": 0.04, "H10": 0.04, "H11": 0.05, "H12": 0.05, "H13": 0.07, "H14": 0.03}, "mean_basin_volumes_Å3": {"C": 10.1, "H": 6.6, "O": 18.7}}, "ground_state": {"method": "r²SCAN+rVV10", "program": "our DFT code", "energy_above_hull_meV_per_atom": 163, "magnetic_order": "none"}, "run_times": {"this_property": ["Our DFT code, r²SCAN+rVV10 single point with Bader charges (66 atoms, 80 k-points): 47 s on 16 vCPUs (Intel Xeon)."]}}